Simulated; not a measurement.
{"formula": "Ac4GaCl5", "space_group": "Immm", "property": "band gap", "method": {"name": "HSE06, without phonons or spin–orbit coupling, but for the values that name the coupling", "program": "dft", "known_error": "In our tests HSE06 closed several narrow gaps, of up to 0.3 eV, and an optical one of 0.75 eV. A zero can also be false where the real crystal has a lower symmetry."}, "notes": ["The calculation keeps the crystal's symmetry, so it could miss a gap that needs orbitals or charges to order, or atoms to pair."], "values": {"band_gap_eV": 0.0, "band_gap_with_spin_orbit_eV": 0.0}, "structure": {"cell": {"a": 4.561, "b": 8.374, "c": 17.281}, "sites": [["Ga", "2a", 0, 0, 0], ["Ac", "4h", 0, 0.257, 0.5], ["Ac", "4i", 0, 0, 0.1747], ["Cl", "2d", 0.5, 0, 0.5], ["Cl", "8l", 0, 0.2463, 0.3228]], "relaxed_in": "r²SCAN+rVV10", "starting_structure": "a guess, made by putting other elements into a known structure and scaling its cell"}, "ground_state": {"method": "r²SCAN+rVV10", "program": "dft", "energy_above_hull_meV_per_atom": 114, "band_gap_eV": 0.0, "band_gap_with_spin_orbit_eV": 0.0, "magnetic_order": "none"}, "notes_on_the_results": {"notes": ["When HSE06 is made self-consistent with spin–orbit coupling, there is still no gap.", "The remaining notes are on the crystal's structure and ground state.", "The crystal's relaxation began in space group C2/m with 10 atoms in the primitive cell, and ended within 0.03 Å of the higher symmetry of space group Immm."]}, "run_times": {"this_property": ["HSE06 single point with band energies (10 atoms, 48 k-points, bands at 9 k-points): 44 s on 32 vCPUs (Intel Xeon).", "r²SCAN+SOC single point with band energies (10 atoms, 80 k-points, with a search for the band edges over many further k-points): 18 min on 16 vCPUs (Intel Xeon).", "HSE06+SOC single point with band energies (10 atoms, 48 k-points, bands at 3 k-points): 39 min on 32 vCPUs (Intel Xeon).", "r²SCAN single point, 2 runs (10 atoms): 23 s (36 k-points) and 86 s (288 k-points) on 4 vCPUs (Intel Xeon).", "r²SCAN single point with band energies (10 atoms, 135 k-points, bands at 136 k-points): 13 s on 16 vCPUs (AMD EPYC).", "Together these used 26 vCPU-hours."]}}